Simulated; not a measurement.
{"formula": "Ba8Bi4H2O", "space_group": "I4/mmm", "property": "spin–orbit splittings at the band edges", "method": {"name": "r²SCAN with spin–orbit coupling", "program": "dft", "known_error": "In our tests on 11 semiconductors with no atom heavier than tellurium, r²SCAN's split-off energies were typically 5% under the measured ones (in Carrier and Wei, arXiv:cond-mat/0403409), while its gaps are usually too narrow, and its spin splittings have had only one test against measurement (Sakano et al., arXiv:1205.3005)."}, "notes": ["The bands, and so the gap, were made self-consistent with spin–orbit coupling, with no atom moved.", "The crystal has an inversion, which with time reversal keeps every level twofold, so no band's spins are split.", "Coordinates of k are in the reciprocal axes of the conventional cell.", "The remaining notes are on the crystal's structure and ground state.", "The ground state's two gaps alone don't show whether spin–orbit coupling has inverted the bands.", "Without spin–orbit coupling, the gap in r²SCAN+rVV10 of a compound of Pb, Bi or Po can be far wider than the real one, as it is in PbTe and Bi₂Te₃.", "With spin–orbit coupling a gap in r²SCAN+rVV10 is usually too narrow, unless the bands are inverted, so it needn't be nearer the real one than the gap without."], "caution": "Some of these results are doubtful; see the notes after them.", "values": {"r²SCAN_gap_without_the_coupling_eV": 0.86, "r²SCAN_gap_with_the_coupling_eV": 0.36, "valence_top_at": "zone-boundary point k = (0, 0, 1)", "conduction_bottom_at": "zone-boundary point k = (0, 0, 1)", "valence_spin_splitting_meV": 0, "valence_spin_splitting_coefficient_α_eV_Å": 0, "conduction_spin_splitting_meV": 0, "conduction_spin_splitting_coefficient_α_eV_Å": 0}, "structure": {"cell": {"a": 5.225, "c": 38.235}, "sites": [["Ba", "4c", 0, 0.5, 0], ["Ba", "4d", 0, 0.5, 0.25], ["Ba", "4e", 0, 0, 0.084], ["Ba", "4e", 0, 0, 0.3403], ["Bi", "4e", 0, 0, 0.1795], ["Bi", "4e", 0, 0, 0.4328], ["O", "2a", 0, 0, 0], ["H", "4e", 0, 0, 0.271]], "relaxed_in": "r²SCAN+rVV10", "starting_structure": "a calculated one from the Materials Project"}, "ground_state": {"method": "r²SCAN+rVV10", "program": "dft", "energy_above_hull_meV_per_atom": 6, "magnetic_order": "none"}, "notes_on_the_results": {"notes": ["In so narrow a gap the coupling may have inverted the bands, which this calculation doesn't check.", "Without the coupling, neither edge is a threefold level that lies clear of the other bands, so no split-off energy is given."]}, "run_times": {"this_property": ["r²SCAN single point, 2 runs (15 atoms): 10 s (25 k-points) and 22 s (81 k-points) on 4 vCPUs (AMD EPYC).", "r²SCAN single point with band energies (15 atoms, 49 k-points, bands at 33 k-points): 9 s on 16 vCPUs (AMD EPYC).", "r²SCAN single point with band energies, 3 runs (15 atoms, 49 k-points): from 15 s (bands at 4 k-points) to 17 s (bands at 6 k-points) on 4 vCPUs (AMD EPYC), summing to 48 s.", "r²SCAN+SOC single point with band energies (15 atoms, 25 k-points, with a search for the band edges over many further k-points): 39 s on 16 vCPUs (AMD EPYC).", "Together these used 18 vCPU-minutes."]}}